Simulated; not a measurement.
{"formula": "KCr2Cl6", "space_group": "P-31m", "property": "magnetic ground state among collinear orders", "method": {"name": "r²SCAN+U+rVV10 (U = 1 eV on Cr)", "program": "dft", "known_error": "On oxides and halides with a U in our tests, it told rightly whether a magnet has a net moment or is an antiferromagnet in 158 of 184, missed measured ordered moments by 0.3 μB on average, and gave an order to 10 of 11 that really have none. Its competing phases and elements may have used any of our builds. Put on one zero, their energies agreed within 0.13 meV per atom in nine of ten, but about one magnetic run in fifty ended in another state."}, "notes": ["The moments are spins alone, and a site's is that within a sphere whose radius is about 0.4 of its atom's shortest bond.", "In our tests on five chlorides and bromides, the gap in r²SCAN with a U was up to 1.5 eV too narrow."], "caution": "Some of these results are doubtful; see the notes after them.", "structure": {"cell": {"a": 6.317, "c": 6.736}, "sites": [["K", "1a", 0, 0, 0], ["Cr", "2d", "1/3", "2/3", 0.5], ["Cl", "6k", 0.3699, 0, 0.2965]], "relaxed_in": "r²SCAN+U+rVV10 (U = 1 eV on Cr)", "starting_structure": "a calculated one from the Alexandria database"}, "values": {"magnetic_order": "ferromagnetic", "kind_of_order_is_decided_in_this_method": false, "net_moment_μB_per_formula_unit": 7.0, "magnetisation_T": 0.35, "site_moments_μB": {"Cr": 3.14}, "list_of_orders": [{"order": "spins opposed in none of the Cr–Cr pairs at 3.57 Å, all at 6.74 Å and none at 7.32 Å", "energy_meV_per_magnetic_atom": 0.0}, {"order": "parallel spins", "energy_meV_per_magnetic_atom": 0}, {"order": "spins opposed in half of the Cr–Cr pairs at 3.57 Å, all at 6.74 Å and none at 7.32 Å", "energy_meV_per_magnetic_atom": 0.5}, {"order": "spins opposed in half of the Cr–Cr pairs at 3.57 Å, all at 6.74 Å and all at 7.32 Å", "energy_meV_per_magnetic_atom": 0.5}, {"order": "spins opposed in all of the Cr–Cr pairs at 3.57 Å, all at 6.74 Å and none at 7.32 Å", "energy_meV_per_magnetic_atom": 1.0}]}, "ground_state": {"method": "r²SCAN+U+rVV10", "program": "dft", "energy_above_hull_meV_per_atom": 41}, "notes_on_the_results": {"notes": ["By their coarse meshes of k-points, the list's energies can be several meV off.", "The magnetic order is undecided, since the lowest states are too close to rank with confidence. One of them has opposed spins and no net moment, and the values are for another.", "This is the lowest state found from 14 collinear starts. The list's distances and energies, per Cr, are from rougher runs with fewer k-points, on the structure relaxed from parallel spins. With the full k-points, and relaxed only where that promised a gain, the best other state lies within 0.1 meV per Cr of it. The list leaves out further states, from +0.6 up.", "In its magnetic order, a distortion strains the crystal by up to 1.7% and shifts atoms by up to 0.08 Å, which is averaged out in the structure that is given. Before that averaging, Cr has 6 Cl (2 at 2.37, 2 at 2.45 and 2 at 2.46 Å).", "The electrons with a U may settle in several states, and this is the lowest that a search found in this cell. A run that starts from free atoms' orbitals, with high parallel spins, ends instead in a metal. That lies 12 meV per atom above the lowest state that a search of the orbitals finds, with both on a starting guess that a learned potential had relaxed and DFT hadn't."]}}